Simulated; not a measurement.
{"formula": "SrPdV2O8", "space_group": "P-3m1", "property": "lattice thermal conductivity", "of": {"temperature_K": 300}, "method": {"name": "harmonic phonons by finite displacements in r²SCAN", "program": "Our DFT code for the forces and phonopy 4.13 for the interpolation, with our own scripts for the force constants and sums", "known_error": "In our tests of r²SCAN, 11 of 136 crystals with a measured structure had an imaginary mode, and in 7 crystals whose lowest mode was at 20i to 73i cm⁻¹, VASP's lay within 9 cm⁻¹ of it."}, "notes": ["The remaining notes are on the crystal's structure and ground state.", "In our tests on compounds of Rh, Ir, Pd, Pt or Au with oxygen or a halogen, the gap in r²SCAN was typically 30 to 50% narrower than HSE06's, which may itself be too wide."], "caution": "Some of these results are doubtful; see the notes after them.", "values": {"conductivity_W_per_m_K": null}, "structure": {"cell": {"a": 5.498, "c": 6.756}, "sites": [["Sr", "1a", 0, 0, 0], ["Pd", "1b", 0, 0, 0.5], ["V", "2d", "1/3", "2/3", 0.2482], ["O", "2d", "1/3", "2/3", 0.0063], ["O", "6i", 0.1583, 0.8417, 0.3158]], "relaxed_in": "r²SCAN", "starting_structure": "a calculated one from the Alexandria database"}, "ground_state": {"method": "r²SCAN", "program": "our DFT code", "energy_above_hull_meV_per_atom": 70, "magnetic_order": "none"}, "notes_on_the_results": {"notes": ["No conductivity was calculated, since the Boltzmann equation needs every phonon to be real.", "There are imaginary modes at 4 of the 4 wavevectors that were calculated. The lowest calculated mode is 90i cm⁻¹ at Γ. It has 100% of its kinetic energy on O, and moves the atoms mostly perpendicular to c. O moves furthest. So the crystal would distort at 0 K, unless zero-point motion prevents it. Heat can make such a structure stable, which harmonic phonons can't show."]}, "run_times": {"this_property": ["Our DFT code, r²SCAN single point, 13 runs (12 atoms, 144 k-points): 12 to 43 s each on 4 vCPUs (Intel Xeon), summing to 7.7 min.", "Our DFT code, r²SCAN single point, 29 runs (24 atoms, 72 k-points): 10 to 46 s each on 16 vCPUs, summing to 12 min.", "Our DFT code, r²SCAN DFPT permittivity and Born charges with their ground state (12 atoms, 100 k-points, further k-points of its own for the field's response): 14 s on 16 vCPUs (Intel Xeon).", "phonopy, phonon spectrum and thermal properties from given force constants (12 atoms): 8 s on 4 vCPUs (Intel Xeon).", "phonopy, phonon density of states from given force constants (12 atoms): 4 s on 4 vCPUs (Intel Xeon).", "Together these used 3.7 vCPU-hours."]}}